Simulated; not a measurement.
{"material": "amorphous SiO₂/largely crystalline HfO₂ with an oxide layer of 75% Nb and 25% Be", "family": "dipole layers between amorphous silica and largely crystalline hafnia", "design": {"dopant": "Nb", "codopant": "Be", "share": 25}, "added_cations_1e14_per_cm2": {"Be": 1.81, "Nb": 5.44}, "method": "Learned potentials made this structure. NEP89 quenched the two films, and PET-MAD relaxed them, and then, with every mass set to 25 u, melted the middle of the stack at 5000 K, held it at 3200 K for 4.5 ps, cooled it to 1400 K in 9 ps and then to 100 K, and relaxed it. r²SCAN at 500 eV (PAW, Γ point, dipole correction) then relaxed it for up to 12 steps, towards 0.12 eV/Å. Atoms tagged 0 stayed where the potentials put them, and those tagged 2 moved as one body. The undoped stacks' and crystalline oxides' values were calculated beforehand in the DFT code, with the same PAW files. A threshold shift is the vacuum step of a blank, which is the same stack with a layer of HfO₂, less this stack's.", "check_against_measurements": "This method missed its check: for six elements, differences between mean shifts were 0.32 V off, where 0.25 was allowed and predicting no change gives 0.44. That supports a large change's direction, and not its size. The other quantities are unchecked. No measured shift was compared for Be. No measured shift was compared for Nb.", "limits": "There is no silicon channel, gate metal or fixed charge, and the layer was put at the interface by hand. The potentials have no explicit long-range electrostatics. PET-MAD's energies favour large dipoles more than r²SCAN's do, so it probably exaggerates differences between layers. The slab's free faces can set its gap. The melt's height is fixed by an assumed volume for each oxide, which the added thickness mostly repeats.", "note": "This is one small glass. Its step scatters from glass to glass by 0.6 to 1.2 V, depending on the layer, so only the mean of many is a prediction. A state's shares are as the DFT code divides it among the atoms, and another division would give other shares.", "zero_of_the_shifts": "The blank only adds HfO₂ to HfO₂, which should shift nothing, yet its vacuum step lies 0.26 ± 0.05 V from that of the stack with no layer, for an unknown cause. So the zero of these shifts is unsure by about that much, and those from the blank were mostly more negative than the measured ones. This layer's mean shift is negative from the blank and positive from the stack with no layer, so the calculation doesn't show which way it moves a threshold.", "threshold_shift_of_all_cells_V": {"mean": -0.161, "standard_error": 0.064, "cells": 128, "mean_from_the_stack_with_no_layer": 0.104}, "r2SCAN": {"vacuum_step_hafnia_less_silica_eV": -1.667, "slab_gap_eV": 3.545, "highest_filled_state_shares": {"Si": 0.0, "O": 0.95, "Hf": 0.05, "Nb": 0.0, "Be": 0.0}, "lowest_empty_state_shares": {"Si": 0.0, "O": 0.31, "Hf": 0.04, "Nb": 0.65, "Be": 0.0}, "threshold_shift_V": 0.123, "largest_force_left_eV_per_angstrom": 0.197, "dopants": {"Be": {"effective_coordination_number": 3.33, "oxygen_bond_angstrom": 1.594, "share_of_its_oxygens_on_Si": 0.14, "share_of_its_oxygens_on_Hf": 0.71}, "Nb": {"effective_coordination_number": 4.34, "oxygen_bond_angstrom": 1.899, "share_of_its_oxygens_on_Si": 0.14, "share_of_its_oxygens_on_Hf": 0.48}}, "Si_O_Si_bridges": 46, "oxygens_on_one_Si": 4, "O_O_bonds": 0}, "structure_from_the_learned_potentials": {"cell_angstrom": [10.5, 10.5, 29.0], "elements": "Si O Si Si Si O O O O Si O O Si O O O O O Si O O Si O O Si Si O Si O Si O O O O Si O O Si O Si O O O Si Si O Si Si Si O Si O O O Si O O O O O O O O Si O O O O O Si O O Hf O Hf O O O O O O Hf O O O Hf Hf O Hf O O Hf Hf Hf O O Hf O Hf O O Hf Hf Hf O Hf O O O Hf O O Hf Hf Hf O O O O O O Hf O O Hf O O O O O O O O O O Hf O O Hf Hf O O O O Nb O O O O O Nb Nb O Nb O Nb Be Nb O Be O O O O O O O O O", "tags": "0000100111000100000111001101100111011011100001101100001110011011110010002212121222122121222221112111211221222211221221211221112222211111121111111111111111111111111111111", "positions_angstrom": [[8.664, 9.329, 6.159], [10.185, 8.838, 6.098], [7.684, 6.596, 6.012], [7.259, 2.282, 8.438], [8.893, 8.616, 11.02], [2.057, 10.131, 6.08], [5.978, 1.662, 7.644], [2.545, 5.699, 11.22], [4.225, 7.614, 11.852], [2.816, 2.37, 9.021], [9.453, 3.037, 5.165], [3.985, 9.291, 7.555], [4.941, 5.082, 6.185], [10.302, 0.327, 9.361], [10.035, 4.465, 7.414], [1.264, 8.725, 8.144], [8.048, 9.364, 7.679], [1.68, 3.224, 8.211], [7.469, 8.053, 8.478], [2.309, 6.895, 13.98], [3.53, 7.352, 9.375], [2.34, 0.525, 11.479], [6.226, 5.941, 5.669], [8.746, 0.332, 5.549], [5.242, 4.415, 9.14], [3.836, 6.501, 10.735], [8.416, 2.32, 7.323], [9.179, 0.933, 10.419], [4.136, 3.249, 9.241], [5.539, 1.998, 6.098], [4.389, 0.881, 5.828], [4.694, 5.703, 15.105], [10.275, 8.325, 10.225], [7.857, 1.455, 9.668], [3.386, 0.126, 6.869], [2.505, 1.808, 10.504], [0.466, 4.969, 9.859], [2.026, 5.938, 6.033], [8.703, 10.183, 11.316], [4.663, 9.186, 11.746], [6.716, 3.714, 9.039], [6.88, 1.986, 5.176], [7.811, 8.13, 5.411], [4.512, 8.522, 8.856], [0.859, 4.606, 8.328], [9.721, 2.082, 11.418], [0.325, 2.391, 12.592], [1.22, 8.806, 6.522], [1.056, 5.119, 11.377], [5.042, 5.44, 10.391], [9.922, 4.499, 5.785], [8.8, 5.603, 5.39], [1.813, 5.718, 7.634], [5.887, 7.891, 8.338], [9.636, 6.835, 13.304], [1.152, 3.686, 12.096], [5.906, 9.274, 12.805], [4.932, 5.23, 7.789], [3.539, 5.602, 5.567], [1.871, 9.786, 10.533], [1.299, 1.065, 12.611], [0.9, 5.006, 5.269], [4.9, 9.469, 10.15], [0.693, 9.435, 9.49], [7.748, 8.04, 10.05], [8.843, 7.921, 12.438], [4.967, 3.49, 5.874], [1.839, 7.519, 5.78], [0.12, 6.049, 12.316], [8.409, 1.913, 5.752], [7.998, 6.759, 7.626], [3.024, 1.074, 8.113], [6.213, 5.149, 22.309], [7.324, 3.399, 22.018], [4.667, 10.393, 19.753], [10.046, 10.396, 21.821], [1.174, 3.49, 18.587], [7.655, 1.65, 23.832], [5.972, 1.613, 20.271], [4.846, 1.646, 23.784], [10.045, 3.392, 21.817], [3.548, 10.396, 23.408], [10.18, 7.527, 14.694], [2.076, 10.395, 22.016], [7.326, 10.401, 22.019], [1.982, 8.591, 18.402], [0.961, 1.646, 22.298], [6.007, 5.006, 20.159], [0.963, 8.646, 22.3], [2.404, 8.647, 23.83], [2.403, 1.649, 23.824], [8.8, 3.396, 23.406], [0.962, 5.145, 22.299], [9.904, 3.378, 19.654], [8.63, 1.51, 19.529], [6.302, 0.039, 18.318], [6.213, 8.65, 22.307], [6.24, 6.904, 18.383], [9.802, 6.837, 19.715], [8.646, 5.092, 19.917], [4.797, 10.399, 21.825], [4.682, 6.855, 19.646], [1.999, 5.327, 18.488], [8.8, 10.398, 23.408], [7.657, 5.147, 23.835], [2.047, 1.633, 18.456], [10.098, 1.647, 23.777], [4.847, 5.148, 23.783], [2.075, 6.896, 22.017], [6.21, 1.649, 22.308], [8.643, 6.724, 17.881], [9.019, 3.656, 17.844], [3.549, 6.895, 23.409], [3.546, 3.396, 23.408], [9.893, 10.377, 19.632], [10.043, 6.895, 21.817], [4.846, 8.646, 23.78], [3.36, 6.99, 18.068], [2.404, 5.146, 23.829], [0.965, 10.384, 18.262], [5.955, 8.688, 20.108], [8.802, 6.896, 23.408], [7.656, 8.652, 23.834], [0.633, 1.586, 20.119], [4.72, 3.36, 19.638], [3.667, 0.216, 17.846], [4.795, 6.896, 21.824], [10.098, 5.144, 23.774], [4.795, 3.396, 21.825], [2.076, 3.398, 22.012], [10.098, 8.641, 23.776], [3.445, 5.057, 19.837], [6.374, 2.676, 18.199], [8.647, 8.634, 19.802], [3.431, 1.662, 19.981], [7.282, 4.974, 18.376], [0.652, 5.246, 20.179], [7.325, 6.9, 22.024], [7.29, 8.608, 18.336], [5.172, 1.391, 17.004], [2.579, 5.098, 16.444], [0.681, 8.634, 20.128], [4.953, 2.73, 15.494], [8.881, 9.815, 17.556], [3.164, 6.996, 15.45], [5.798, 0.146, 15.569], [7.28, 7.992, 15.986], [0.271, 10.043, 15.234], [4.56, 8.307, 15.129], [3.666, 2.812, 17.747], [8.534, 6.268, 15.834], [6.212, 9.111, 14.696], [8.421, 5.947, 13.95], [9.108, 10.487, 15.778], [7.306, 5.029, 16.275], [4.378, 4.322, 16.258], [0.704, 8.558, 15.282], [9.966, 3.133, 15.989], [5.174, 4.772, 17.86], [7.094, 1.538, 19.127], [1.87, 8.274, 16.285], [8.067, 9.897, 14.416], [3.631, 10.37, 12.222], [10.231, 2.756, 14.062], [8.586, 1.786, 15.953], [0.771, 6.929, 18.292], [10.062, 5.07, 15.948], [3.449, 8.748, 19.804], [0.85, 2.166, 16.579]]}, "structure_after_r2SCAN": {"cell_angstrom": [10.5, 10.5, 29.0], "elements": "Si O Si Si Si O O O O Si O O Si O O O O O Si O O Si O O Si Si O Si O Si O O O O Si O O Si O Si O O O Si Si O Si Si Si O Si O O O Si O O O O O O O O Si O O O O O Si O O Hf O Hf O O O O O O Hf O O O Hf Hf O Hf O O Hf Hf Hf O O Hf O Hf O O Hf Hf Hf O Hf O O O Hf O O Hf Hf Hf O O O O O O Hf O O Hf O O O O O O O O O O Hf O O Hf Hf O O O O Nb O O O O O Nb Nb O Nb O Nb Be Nb O Be O O O O O O O O O", "tags": "0000100111000100000111001101100111011011100001101100001110011011110010002212121222122121222221112111211221222211221221211221112222211111121111111111111111111111111111111", "positions_angstrom": [[8.664, 9.329, 6.159], [10.185, 8.838, 6.098], [7.684, 6.596, 6.012], [7.259, 2.282, 8.438], [8.921, 8.564, 11.04], [2.057, 10.131, 6.08], [5.978, 1.662, 7.644], [2.511, 5.622, 11.128], [4.113, 7.581, 11.822], [2.821, 2.369, 9.016], [9.453, 3.037, 5.165], [3.985, 9.291, 7.555], [4.941, 5.082, 6.185], [10.295, 0.255, 9.342], [10.035, 4.465, 7.414], [1.264, 8.725, 8.144], [8.048, 9.364, 7.679], [1.68, 3.224, 8.211], [7.469, 8.053, 8.478], [2.314, 6.385, 13.8], [3.52, 7.342, 9.339], [2.409, 0.476, 11.45], [6.226, 5.941, 5.669], [8.746, 0.332, 5.549], [5.245, 4.41, 9.134], [3.792, 6.468, 10.686], [8.416, 2.32, 7.323], [9.167, 0.867, 10.379], [4.138, 3.25, 9.229], [5.539, 1.998, 6.098], [4.389, 0.881, 5.828], [4.677, 5.065, 14.864], [10.325, 8.29, 10.28], [7.841, 1.403, 9.646], [3.386, 0.126, 6.869], [2.556, 1.782, 10.503], [0.422, 4.888, 9.848], [2.026, 5.938, 6.033], [8.724, 10.136, 11.328], [4.67, 9.113, 11.725], [6.72, 3.708, 9.049], [6.88, 1.986, 5.176], [7.811, 8.13, 5.411], [4.512, 8.522, 8.856], [0.859, 4.606, 8.328], [9.76, 2.035, 11.318], [0.347, 2.275, 12.507], [1.22, 8.806, 6.522], [1.042, 5.016, 11.344], [5.033, 5.438, 10.384], [9.922, 4.499, 5.785], [8.8, 5.603, 5.39], [1.813, 5.718, 7.634], [5.887, 7.891, 8.338], [9.511, 6.596, 13.224], [1.173, 3.605, 12.109], [5.98, 9.044, 12.693], [4.932, 5.23, 7.789], [3.539, 5.602, 5.567], [1.934, 9.755, 10.493], [1.334, 0.972, 12.56], [0.9, 5.006, 5.269], [4.911, 9.445, 10.147], [0.715, 9.396, 9.504], [7.786, 8.013, 10.043], [8.847, 7.833, 12.451], [4.967, 3.49, 5.874], [1.839, 7.519, 5.78], [0.022, 5.901, 12.213], [8.409, 1.913, 5.752], [7.998, 6.759, 7.626], [3.024, 1.074, 8.113], [6.153, 4.43, 22.095], [7.264, 2.68, 21.804], [4.661, 9.682, 19.535], [9.986, 9.678, 21.607], [1.06, 2.768, 18.196], [7.595, 0.931, 23.618], [5.913, 0.902, 20.056], [4.786, 0.928, 23.57], [9.985, 2.673, 21.603], [3.488, 9.677, 23.193], [10.125, 7.0, 14.681], [2.016, 9.677, 21.801], [7.266, 9.682, 21.805], [1.957, 7.861, 18.242], [0.901, 0.927, 22.084], [5.937, 4.303, 19.96], [0.903, 7.928, 22.086], [2.344, 7.928, 23.616], [2.343, 0.93, 23.61], [8.74, 2.678, 23.191], [0.902, 4.426, 22.085], [9.854, 2.696, 19.442], [8.594, 0.838, 19.33], [6.325, -0.6, 18.101], [6.153, 7.932, 22.093], [6.239, 6.222, 18.239], [9.756, 6.145, 19.504], [8.582, 4.425, 19.726], [4.737, 9.68, 21.61], [4.642, 6.135, 19.432], [1.955, 4.592, 18.233], [8.74, 9.68, 23.193], [7.597, 4.429, 23.621], [2.034, 0.942, 18.296], [10.038, 0.928, 23.563], [4.787, 4.429, 23.569], [2.015, 6.178, 21.803], [6.15, 0.931, 22.094], [8.625, 6.126, 17.696], [8.884, 3.028, 17.684], [3.489, 6.177, 23.195], [3.486, 2.678, 23.194], [9.866, 9.689, 19.428], [9.983, 6.176, 21.603], [4.786, 7.927, 23.566], [3.329, 6.274, 17.872], [2.344, 4.427, 23.615], [1.003, 9.676, 18.118], [5.924, 8.013, 19.884], [8.742, 6.178, 23.194], [7.596, 7.934, 23.62], [0.6, 0.93, 19.91], [4.66, 2.678, 19.444], [3.688, -0.428, 17.667], [4.735, 6.178, 21.61], [10.038, 4.426, 23.56], [4.735, 2.678, 21.611], [2.015, 2.679, 21.798], [10.038, 7.923, 23.562], [3.368, 4.334, 19.625], [6.337, 2.051, 18.039], [8.628, 7.966, 19.595], [3.361, 0.977, 19.798], [7.201, 4.294, 18.177], [0.604, 4.482, 19.936], [7.265, 6.181, 21.81], [7.277, 7.944, 18.109], [5.157, 0.777, 16.813], [2.555, 4.457, 16.194], [0.642, 7.91, 19.929], [4.933, 2.105, 15.309], [8.951, 9.246, 17.405], [3.219, 6.422, 15.237], [5.661, -0.447, 15.355], [7.205, 7.427, 15.952], [0.358, 9.449, 15.005], [4.654, 7.666, 14.882], [3.608, 2.157, 17.536], [8.442, 5.729, 15.678], [6.286, 8.6, 14.535], [8.246, 5.708, 13.761], [9.337, 10.105, 15.752], [7.232, 4.424, 16.072], [4.348, 3.7, 16.024], [0.731, 7.974, 15.166], [9.656, 2.577, 15.84], [5.097, 4.142, 17.663], [7.053, 0.847, 18.922], [1.909, 7.651, 16.136], [8.128, 9.364, 14.588], [3.69, 10.327, 12.225], [10.175, 2.468, 13.961], [8.292, 1.321, 15.616], [0.747, 6.2, 18.092], [9.913, 4.525, 15.807], [3.429, 8.041, 19.609], [0.24, 1.197, 16.419]]}, "run_times": ["melt and quench of 2 cells with the learned potential PET-MAD, 64 runs (169 atoms): 3,645 to 6,798 s each on 4 vCPUs (AMD EPYC).", "r²SCAN relaxation, 128 runs (169 atoms): 113 to 1,267 s each on 16 vCPUs (AMD EPYC, Intel Xeon).", "HSE06 single point, 4 runs (169 atoms): 490 to 841 s each on 16 vCPUs (AMD EPYC, Intel Xeon)."]}